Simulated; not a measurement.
{"property": "adsorption energy", "adsorbate": "CO", "adsorbate_name": "carbon monoxide", "adsorbate_formula": "CO", "surface": "bare rutile SnO₂(110)", "series": ["Adsorption of light diatomic gases on bare rutile SnO₂(110), changing the molecule", "Adsorption of CO on bare oxides, changing the oxide", "Adsorption of CO on the bare (110) faces of rutile oxides, changing the metal", "Adsorption of CO on rutile SnO₂(110), changing how the surface is ended"], "definition": "The energy of the slab with one adsorbate, less those of the relaxed clean slab and the free adsorbate, so that a negative one means binding. It has no zero-point, thermal or spin–orbit term.", "method": "Plane-wave PAW DFT, with a dipole correction and Gaussian smearing of 0.01 eV, extrapolated to none. r²SCAN+rVV10 relaxed the slabs at a cutoff of 570 eV with the Γ point. rev-vdW-DF2, RPBE-D3, HSE06-D3 and ωB97M-V are self-consistent single points on those structures, at 510 eV (570 for ωB97M-V). D3 is the dftd3 library's, with zero damping for RPBE and Becke–Johnson damping for HSE06. The free adsorbate is in a box, at Γ. The DFT code's cutoffs are the middle of a smooth edge, and its single points have its search for lower electronic states. The slab's runs have no spin, and that with the adsorbate was tested for a magnetic state. This state may have a partly filled band, so it and the clean slab also had single points with a Γ-centred 3×3 mesh. Those raise its energy in r²SCAN+rVV10 by 0.89 eV (57% of the first value), and give the values here. A rise from filling a band belongs to this coverage, and would be smaller for a more dilute adsorbate. The structures were relaxed on the first mesh, from which the levels, moments and other properties come too. The lowest few structures were ranked again on the denser mesh, which gives the other relaxed structures' energies.", "slab": "The slab was cut from the bulk crystal, with 4 trilayers, of which the lowest 2 are held. Its back is bare and relaxed. Its cell has 96 O and 48 Sn, and one adsorbate on one side, which is 0.78 per nm².", "search": "The learned potential PET-MAD with D3 proposed poses from 80 starts and 24 further moves. DFT took a few steps in 10 trials, and went on to relax 4. The search was for the whole molecule, and didn't look for its reactions, whose products may lie much lower. Starts were put in contact, so a barrier may lie between the gas and a structure here.", "known_errors": "Against 25 measured energies of small molecules on bare MgO, TiO₂ and ZnO, r²SCAN+rVV10 passed our check. It missed them by 0.12 eV on average (20% of their mean), always binding too strongly, and changes between like cases by 0.08 eV (23%). The other methods' errors in the energies were 9% in rev-vdW-DF2, 17% in RPBE-D3, 24% in HSE06-D3 and 19% in ωB97M-V. In 76 adsorptions of molecules on silicon and, less often, its oxide and nitride, mostly weak ones, the mean differences from our values corrected to CCSD(T) were 8% (0.05 eV) for r²SCAN+rVV10, 10% for rev-vdW-DF2, 12% for ωB97M-V, 15% for RPBE-D3 and 17% for HSE06-D3. In 70 random cases, two searches that were at least as thorough as this one differed by over 0.05 eV in five (by up to 1.2 eV, or about 50%), and in a sixth only one of them found a minimum with the molecule whole. So a lower structure is missed in a few per cent or more. In 25 cases, 1.3 to 2 times the area moved the energy by 0.02 eV on average (1%), and 0.19 at most. In 27 cases on nine crystalline faces, a slab half as thick again moved it by 0.01 eV on average (1%) and 0.08 at most, but on rutile TiO₂(110) the thickness moved it by up to 0.3 eV (12%).", "notes": ["This structure is in effect a carbonate, with two of the surface's O.", "Binding on this face changes with the number of layers. On the bare slab, split water is bound about 0.1 eV (6%) more weakly than with five or six."], "doubts": ["Some of these results are doubtful; see the notes after them."], "adsorption_energy_eV": {"r²SCAN+rVV10": -0.67, "rev-vdW-DF2": -1.2, "RPBE-D3": -0.85, "HSE06-D3": null, "ωB97M-V": null}, "why_null": {"HSE06-D3": "It was run only on the first mesh, which is too coarse for this state.", "ωB97M-V": "This state may have a partly filled band, which a hybrid with full exchange at long range doesn't suit."}, "agreement": "The 3 functionals agree on the sign. They span 0.53 eV, or 79% of r²SCAN+rVV10's value.", "energy_from_the_free_adsorbate_on_the_first_mesh_which_is_too_coarse_eV": {"r²SCAN+rVV10": -1.56, "rev-vdW-DF2": -2.09, "RPBE-D3": -1.74, "HSE06-D3": -1.54, "ωB97M-V": null}, "in_r²SCAN+rVV10": {"geometry": {"about": "A bond here is a distance within 0.4 Å of the sum of two covalent radii, or 0.3 Å with H.", "binding": "Its C is bonded to 2 O of the surface. Within the slab 1 Sn–O bond opened.", "bonds_to_the_surface": {"adsorbate C to surface O (which had bonds to 2 Sn)": {"ang": [1.33, 1.43], "bond_index_ICOBI": [1.15, 0.88]}}, "height_of_its_lowest_C_over_the_outermost_O_ang": 0.98, "its_most_changed_bonds_free_and_adsorbed_ang": {"C–O": [[1.126, 1.185]]}, "largest_move_in_the_slab_but_for_H_ang": {"O": 1.15}, "shortest_distance_to_its_periodic_images_ang": 11.51}, "parts_of_the_energy_on_the_first_mesh_eV": {"straining_the_slab": 4.66, "straining_the_adsorbate": 0.18, "joining_the_two_in_those_shapes": -6.4}, "rVV10's_term_within_the_whole_eV": -0.12, "bader_charges_e": {"net_on_the_adsorbate's_atoms": 1.03, "at_its_closest_bonds_before_and_after": {"adsorbate C": [1.21, 2.23], "surface O (which had bonds to 2 Sn)": [-1.22, -1.22]}}, "dipole_of_the_free_adsorbate_debye": 0.18, "shift_of_the_vacuum_level_on_adsorption_eV": -0.04, "vibrations": {"about": "Harmonic and unscaled. The slab is fixed but for atoms bonded to the adsorbate (unless 6.5 or more times as heavy as their partner), so some modes are partly the slab's. The zero-point change is with all of it fixed. The adsorbed list has only modes with over 12% of their kinetic energy on the adsorbate. Modes against the surface are rough, and those under 100 cm⁻¹ aren't listed.", "free_per_cm": [2196], "adsorbed_per_cm": [1876, 1073, 840, 761, 757, 639, 348, 317, 205, 116], "change_of_zero_point_energy_on_adsorption_eV": 0.14}, "other_relaxed_structures": [{"binding": "Its C is bonded to 2 O of the surface; its O is bonded to 1 Sn of the surface. Within the slab 1 Sn–O bond opened.", "closest_bonds": ["adsorbate C to surface O (which had bonds to 2 Sn), 1.27 Å", "adsorbate C to surface O (which had bonds to 3 Sn), 1.41 Å"], "energy_from_the_same_zero_eV": 0.13}, {"binding": "It has become CO2 (with O from the slab, with no bond to the surface). Within the slab 2 Sn–O bonds opened.", "energy_from_the_same_zero_eV": -0.59}], "structure": {"about": "In Å, from the slab's nearest atom, with z along the outward normal.", "cell_ang": [[11.709, 0.0, 0.0], [4.018, 10.997, 0.0], [0.0, 0.0, 30.0]], "adsorbate": ["C 0.99 0.70 0.55", "O 1.24 0.88 1.69"], "nearest_atoms_of_the_slab": ["O 0.00 0.00 0.00", "O 1.76 1.23 -0.52", "Sn 0.52 0.36 -1.97", "O -0.69 2.03 -1.89", "O 1.67 -1.35 -1.89", "Sn 3.20 2.24 -1.74", "O 1.88 1.31 -3.14", "O 1.90 3.86 -1.77", "O 4.28 0.45 -1.77", "O -0.89 -0.62 -3.05", "Sn -2.30 -1.61 -1.88"]}}, "orbital_levels_from_the_vacuum_eV": {"about": "A thin slab's edges differ from a thick crystal's, and may be those of either face. An empty level within 1.2 eV of the vacuum is left out.", "r²SCAN+rVV10": {"clean_slab_over_the_whole_zone": {"highest_filled": -7.83, "lowest_empty": -6.4}, "free_adsorbate": {"highest_filled": -9.43, "lowest_empty": -1.61}, "with_the_adsorbate_on_the_mesh": {"highest_filled": -6.84, "lowest_empty": -6.18, "shares_of_those_on_the_adsorbate": [0.0, 0.0]}}, "HSE06": {"clean_slab_over_the_whole_zone": {"highest_filled": -8.64, "lowest_empty": -6.22}, "free_adsorbate": {"highest_filled": -10.32}, "with_the_adsorbate_on_the_mesh": {"highest_filled": -6.83, "lowest_empty": -6.05, "shares_of_those_on_the_adsorbate": [0.0, 0.0]}}}, "notes_on_the_results": {"doubts": ["In HSE06, the DFT code gave the warning gap_may_close for the slab with the adsorbate.", "In ωB97M-V, the DFT code gave the warning gap_may_close for the slab with the adsorbate.", "With the adsorbate the highest filled level lies on the slab, and in r²SCAN+rVV10 is 1.0 eV above that of the clean one, when both are counted from the vacuum on the slab's far side. That is close to the clean one's gap on the relaxations' mesh (1.4 eV), given that a transfer of charge also shifts the bands. So electrons have probably gone into the slab's conduction band, and the step to the lowest empty level is no true gap. The energy may then depend more than usual on the coverage and the functional, and a self-trapped state, which could be lower, wasn't searched for."]}, "runs_below": "They are those on the slab with its adsorbate, and any that ran out of memory. The references' had like inputs, and are left out with their warnings. The first steps were stopped after six on purpose, which the DFT code can call a failure.", "run_times": ["search for poses with the learned potential PET-MAD-S 1.6.0 and D3 (146 atoms): 1,312 s on 16 vCPUs (AMD EPYC).", "r²SCAN+rVV10 first steps from several poses in the DFT code, 3 runs (146 atoms): 257 to 701 s each on 8 vCPUs (AMD EPYC, Intel Xeon).", "r²SCAN+rVV10 relaxation, 3 runs (146 atoms): 77 to 192 s each on 8 vCPUs (AMD EPYC).", "r²SCAN+rVV10 forces at displaced structures, for vibrations, in the DFT code (146 atoms): 1,275 s on 8 vCPUs (AMD EPYC).", "r²SCAN+rVV10 single point, 3 runs (146 atoms): 220 to 427 s each on 8 vCPUs (AMD EPYC).", "rev-vdW-DF2 and RPBE single points (146 atoms): 82 s on 8 vCPUs (AMD EPYC).", "HSE06 single point (146 atoms): 18 s on one H200.", "ωB97M-V single point (146 atoms): 30 s on one H200.", "r²SCAN+rVV10 single point, 3 runs (146 atoms): 274 to 276 s each on 16 vCPUs (Intel Xeon).", "rev-vdW-DF2 single point (146 atoms): 145 s on 16 vCPUs (Intel Xeon).", "RPBE single point (146 atoms): 184 s on 16 vCPUs (Intel Xeon)."]}